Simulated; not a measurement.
{"formula": "I2BrCl", "space_group": "Cmc2_1", "property": "Bader charges", "method": {"name": "r²SCAN+rVV10, with Bader's analysis of the density", "program": "our DFT code", "known_error": "In our tests on over 100 crystals, our DFT code's and VASP's mean charges of an element differed by 0.01 e in the median, and by about 0.3 e at most, in perchlorates, where our DFT code's match a calculation with all the electrons."}, "notes": ["Sites are numbered by element in the order of the structure's list, and are given only where an element's atoms differ by 0.05 e or more.", "A Bader charge is not an oxidation state: in a salt it's usually smaller, and in an alloy it also counts how the atoms share the space.", "Our own script averages the atoms' charges, and gives any maximum of the density on a bond between two like atoms of a non-metal or metalloid to those atoms.", "The values leave out spin–orbit coupling.", "The remaining notes are on the crystal's structure and ground state.", "The gap of a halide in r²SCAN+rVV10 is typically 25 to 35% too narrow, by our tests.", "With spin–orbit coupling a gap in r²SCAN+rVV10 is usually too narrow, so it needn't be nearer the real one than the gap without."], "caution": "The crystal's structure or ground state is in some doubt; see the notes after the results.", "structure": {"cell": {"a": 7.145, "b": 8.665, "c": 9.933}, "sites": [["I", "4a", 0, 0.1913, 0], ["I", "4a", 0, 0.1631, 0.2897], ["Br", "4a", 0, 0.1612, 0.7255], ["Cl", "4a", 0, 0.4334, 0.3467]], "relaxed_in": "r²SCAN+rVV10", "starting_structure": "a calculated one, made by putting other elements into a structure from the Materials Project or the Crystallography Open Database and relaxing it with the learned potential PET-OMat"}, "values": {"mean_charges_e": {"I": 0.35, "Br": -0.3, "Cl": -0.41}, "charges_of_unlike_sites_e": {"I1": 0.17, "I2": 0.54}, "mean_basin_volumes_Å3": {"I": 39.4, "Br": 36.1, "Cl": 33.0}}, "ground_state": {"method": "r²SCAN+rVV10", "program": "our DFT code", "energy_above_hull_meV_per_atom": 38, "magnetic_order": "none"}, "notes_on_the_results": {"notes": ["The basins leave out 4% of the cell, where the density is under 0.001 electrons per bohr³.", "The remaining notes are on the crystal's structure and ground state.", "The crystal's relaxation moved far from the starting structure."]}, "run_times": {"this_property": ["Our DFT code, r²SCAN+rVV10 single point with Bader charges (8 atoms, 144 k-points): 54 s on 4 vCPUs (Intel Xeon)."]}}